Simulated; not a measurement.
{"film": "amorphous In–Zn oxide (In:Zn = 1:3)", "defect": "an oxygen vacancy", "method": "Plane-wave PAW DFT in VASP 6.6.1, with the potentials In_d, Ga_d_GW, Zn, O and H, at 450 eV, in a periodic amorphous cell of about 72 metal atoms, made self-consistent at the one k-point (¼, ¼, ¼). Each run begins with a rough one in PBEsol, which in a charged cell gives a BRMIX warning, as it starts from neutral atoms. Every run is a single point at a structure that r²SCAN relaxed in our DFT code, in a cell that a learned potential had quenched. A defect's structure is a minimum from a search about one site. It needn't be the lowest there, nor its charge the stable one. The cell has one defect for about 100 O, and a uniform background cancels any charge. Its O are matched to the perfect film's by the least movement, which also names any vacant site, and a distance from the defect is from the nearest of that site and its H. r²SCAN and LAK are meta-GGAs, and HSE06 is a screened hybrid. A shift is a core electron's binding energy, as XPS sees it, less its element's mean in the perfect cell. An initial-state shift has no hole, and is that of the depth of r²SCAN's 1s level, for the metals too. A shift with the hole comes from the cost in total energy of taking an electron from one atom's O 1s, In 3d, Ga 2p or Zn 2p shell and out of the cell, while the valence electrons relax, without spin, and the atoms and the other core electrons are held. That cost less the 1s level's depth is set against its mean over eight O, or two atoms of that metal, drawn at random from the perfect cell, and the difference is added to the initial-state shift. A defect's cell is aligned with the perfect one on the levels of the half of the atoms that lie furthest from the defect. The atoms described are any hydroxyl's O, the nearest metal to any H on metal and, where electrons are trapped, the nearby metal or pair of metals whose spheres gain most s electrons in r²SCAN. Beside an H, those must also match the metals that hold the electrons in our DFT code. If that leaves no O or no metal, the most changed one is added, which is that within 4 Å whose 1s level the defect moves most, up or down. In, Ga and Zn count as bonded to O within 2.65, 2.35 and 2.5 Å, and to H within 2.45, 2.2 and 2.25, and H to O within 1.3.", "film's_making": "The film is modelled by 7 cubic, periodic and stoichiometric cells of 153 atoms, with no surface and no hydrogen of their own. A learned potential cooled each from a melt, at 30 K/ps from 1,900 to 700 K, at no pressure. Most compositions were cooled more slowly, but those like this one then tend to crystallise. 3 more of this film's cells were dropped for beginning to crystallise. r²SCAN relaxed the cells to zero pressure, though a cube keeps a shear stress of about 1 GPa, and aged them: it put a vacancy (neutral, and +2) or a proton at each O, or a hydride beside each metal atom, relaxed, undid that and relaxed again, and kept any form that was over 0.04 eV lower with no O–O or metal–metal bond. A wider search can still find lower ones. A sputtered or ALD film isn't made so, and its structure may differ.", "known_errors": "An initial-state shift can have the wrong sign beside a defect: in our first 450 or so defects, r²SCAN's hole added 0.4 to 1.0 eV at a hydroxyl, and took 0.3 to 1.0 eV from a metal with trapped electrons, 0.2 ± 0.1 from a hydride's metal and 0.1 ± 0.2 from an O beside a vacancy. Beside a charged defect that was alone, with no free carriers, the shifts would be roughly 0.2 eV higher for each positive charge and lower for each negative one, which can be 100% of them, and that isn't added. The few drawn atoms leave the zero of the shifts with a hole unsure by about 0.04 eV, or 8% of a shift of 0.5 eV. In five defects' cells, a cutoff of 600 eV or four k-points moved r²SCAN's shifts by at most 0.01 eV, or 2% of their mean size. Between gases, such shifts were within about 5% of those of PySCF with all electrons, though each metal had only two or three gases. No larger cell was tried, and no second code has repeated a film.", "lab_check": "Against hydroxyls' measured O 1s shifts in eight crystalline hydroxides and oxyhydroxides, r²SCAN's were 14% (0.16 eV) off on average, mostly too small, which passes our bar of 25%. LAK's and HSE06's were 12% off. In amorphous InGaZnO₄, ZnGa₂O₄ and ZnAl₂O₄, seven separations of O 1s from a metal's line, less the same in that metal's own oxide, were 92% (0.23 eV) off in r²SCAN, which misses that bar, though the sources themselves scatter by 0.1 to 0.3 eV. The shifts of metal–metal bonds in GaSe and InSe had the right sign and were 33% too small, but are too few for a test. No shift at a vacancy or a hydride was checked.", "series": "XPS shifts: oxygen vacancies in amorphous In–Zn oxide (In:Zn = 1:3)", "cell": {"name": "cell 5, site 138", "atoms_with_no_defect": "In18 Zn54 O81", "side_Å": 12.4, "film's_density_g/cm³": 6.03}, "charge": "0", "metals_about_the_vacant_site_in_the_perfect_film": "In3Zn", "atoms_within_4_Å_of_the_defect_or_described_below,_by_their_numbers_in_this_cell,_xyz_in_Å": "the vacant site: 0.00 0.00 0.00; In 1: -1.61 -0.06 -0.78; O 147: 0.95 0.17 1.75; In 10: 1.05 0.52 -1.67; Zn 55: 1.14 -1.78 1.39; In 12: -0.16 1.97 1.77; O 101: 0.34 -2.40 -1.16; O 73: -0.41 1.97 -2.29; O 142: 2.61 1.59 -0.72; O 91: -2.07 1.04 2.14; O 74: 2.71 -0.84 -1.98; O 139: -3.33 -0.98 0.21; O 123: -2.17 -1.40 -2.36; In 6: 2.89 1.17 1.65; O 104: -1.16 3.33 0.59; O 109: -3.07 1.59 -1.06; O 85: 2.66 -2.63 0.66; O 77: 1.79 2.99 1.61; In 16: -0.27 -2.09 -3.22; O 116: -1.36 -3.35 1.39; Zn 64: 0.95 -0.27 3.76; O 106: 0.60 -0.19 -3.85; O 148: 0.55 -2.14 3.26; Zn 69: -0.51 -3.91 -0.38", "about_this_form": ["In r²SCAN this form's highest filled level lies over the conduction edge or within 0.3 eV of it, so in a larger cell the band may take its electrons."], "atoms": [{"line": "O 1s of atom 147", "is": "the most changed O within 4 Å", "neighbours_(and_how_many_O_each_metal_has)": "Zn at 1.99 Å (3 O), Zn at 2.06 Å (4 O), In at 2.12 Å (5 O), In at 2.19 Å (6 O)", "from_the_defect_Å": 2.0, "in_the_perfect_film": "Zn at 1.92 Å (4 O), Zn at 1.98 Å (4 O), In at 2.05 Å (6 O), In at 2.10 Å (5 O)", "moved_from_there_Å": 0.48, "initial-state_shift_in_r²SCAN_eV": 0.28, "of_which_the_change_from_the_perfect_film_eV": 0.53, "shift_with_the_hole_eV": {"r²SCAN": 0.14, "LAK": 0.13, "HSE06": 0.17}}, {"line": "In 3d of atom 1", "is": "a metal with a share of the trapped electrons", "neighbours": "O at 2.14, 2.19 and 2.22 Å; nearest metal In at 2.86 Å", "from_the_defect_Å": 1.79, "in_the_perfect_film": "O at 2.08, 2.08, 2.14, 2.17 and 2.24 Å; nearest metal In at 3.06 Å", "moved_from_there_Å": 0.32, "s_electrons_gained_in_r²SCAN": 0.16, "initial-state_shift_in_r²SCAN_eV": 0.27, "of_which_the_change_from_the_perfect_film_eV": 0.29, "shift_with_the_hole_eV": {"r²SCAN": -0.49, "LAK": -0.5, "HSE06": -0.58}}, {"line": "In 3d of atom 10", "is": "a metal with a share of the trapped electrons", "neighbours": "O at 2.12, 2.15, 2.17 and 2.33 Å; nearest metal In at 2.86 Å", "from_the_defect_Å": 2.04, "in_the_perfect_film": "O at 2.08, 2.11, 2.13, 2.19 and 2.22 Å; nearest metal In at 3.06 Å", "moved_from_there_Å": 0.19, "s_electrons_gained_in_r²SCAN": 0.06, "initial-state_shift_in_r²SCAN_eV": 0.39, "of_which_the_change_from_the_perfect_film_eV": 0.33, "shift_with_the_hole_eV": {"r²SCAN": -0.21, "LAK": -0.26, "HSE06": -0.29}}], "other_atoms_within_4_Å": {"columns": "the atom (and its neighbours), its distance from the defect in Å, its initial-state shift in r²SCAN, and the change in that from the perfect film, in eV", "rows": ["Zn 55 (3 O, was 4 O) 2.53 0.67 0.46", "In 12 (5 O, was 6 O) 2.66 0.11 0.12", "O 101 (In2Zn) 2.69 -0.32 0.14", "O 73 (InZn2, was In2Zn2) 3.05 -0.80 -0.52", "O 142 (In3Zn, was In2Zn2) 3.14 -0.16 -0.12", "O 91 (In2Zn2) 3.15 -0.05 0.00", "O 74 (In3) 3.46 -0.48 0.04", "O 139 (In2Zn2) 3.47 0.01 -0.04", "O 123 (In2Zn2) 3.50 -0.31 -0.16", "In 6 (6 O, was 5 O) 3.53 -0.10 0.01", "O 104 (In2Zn) 3.57 -0.36 -0.08", "O 109 (In3Zn) 3.62 -0.03 -0.12", "O 85 (InZn3) 3.80 -0.11 0.09", "O 77 (In2Zn2) 3.84 0.00 -0.16", "In 16 (5 O) 3.85 -0.09 0.05", "O 116 (InZn3) 3.88 -0.08 0.03", "Zn 64 (4 O) 3.89 0.19 0.31", "O 106 (In2Zn2) 3.90 0.02 -0.16", "O 148 (Zn4) 3.94 0.09 0.34", "Zn 69 (4 O) 3.96 -0.08 0.06"]}, "initial-state_shifts_in_r²SCAN_of_the_cell's_80_O": {"mean_change_from_the_perfect_film_of_the_15_within_4_Å_eV": -0.01, "greatest_eV": {"here": 0.88, "at_the_same_sites_in_the_perfect_film": 0.92}, "number_over_+0.8_eV": {"here": 1, "at_the_same_sites_in_the_perfect_film": 1}}, "mean_seconds_for_one_hole_on_16_vCPUs,_with_the_last_two_starting_from_r²SCAN's_orbitals": {"the start in PBEsol": 167, "r²SCAN": 306, "LAK": 367, "HSE06": 1720}, "run_times": ["r²SCAN ground state, with core levels and field gradients, in VASP, 2 runs (152 to 153 atoms): 508 to 571 s each on 16 vCPUs (AMD EPYC).", "single points with a core hole in r²SCAN, then LAK, then HSE06, in VASP, 3 runs (152 atoms): 2,153 to 3,286 s each on 16 vCPUs (AMD EPYC, Intel Xeon).", "LAK ground state, with core levels and field gradients, in VASP (152 atoms): 709 s on 16 vCPUs (AMD EPYC).", "HSE06 ground state, with core levels and field gradients, in VASP (152 atoms): 2,232 s on 16 vCPUs (AMD EPYC)."]}